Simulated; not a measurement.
{"material": "SrPdGa3", "space_group": "Cmcm (63)", "method": "Plane-wave PAW DFT in our DFT code, on a perfect, fully ordered crystal, which may really be disordered, or stable only at another pressure or temperature. The main method, r²SCAN, relaxed it at 0 K within its space group, and searched its primitive cell for a lower electronic or magnetic state. Its Fermi surface is in r²SCAN, PBEsol, LAK (the meta-GGA of Lebeda, Aschebrock and Kümmel), HSE06 and r²SCAN with spin–orbit coupling, all from that structure and any moments, with no further search. Spin–orbit coupling is left out unless it's named. The interpolated bands were cut into sheets at a row of energies, for a thermal mean at 295 K, and Chambers's formula was summed over the electrons' semiclassical orbits on them, without magnetic breakdown. Except in any section on phonons, the scattering isn't calculated. Every state is assumed to have either the same mean free path λ or the same relaxation time, whose size then cancels from the weak-field Hall coefficient. In r²SCAN, PBEsol, LAK, HSE06 and r²SCAN with spin–orbit coupling the sheets are the program's coarser ones, since the run with the usual ones failed. The Hall tensors for assumed scattering in r²SCAN, PBEsol, LAK, HSE06 and r²SCAN with spin–orbit coupling, at 295 K, and any bands' parts of them, come instead from further runs, in which our own code summed the weak-field limit of Chambers's formula over the sheets' triangles, with no orbits. Those sheets were cut at the usual accuracy, though in r²SCAN, PBEsol, LAK, HSE06 and r²SCAN with spin–orbit coupling without the program's optional refinement.", "definitions": "The Hall tensor R is that of E = (R B) × J, and is negative for electrons. Its mean is a third of its trace. The Hall density is 1/|eR|, from that mean, and counts the carriers only for a single round pocket. ρλ is the resistivity times an equal path, and its mean is that of the mean conductivity. The Hall mobility is the size of the mean R over the mean resistivity, so in an anisotropic metal it mixes directions. It's left out where the anisotropy is extreme, or puts it above the mobility for every choice of axes. The ballistic conductance is per area of the named plane. x lies along a, y in the plane of a and b, and z at right angles to both.", "tests": "Our tests, as shares of a Hall tensor's largest component (or of 0.5e-10 m³/C, if that is more), for assumed scattering: in the main method, finer meshes and sheets moved about 4,000 metals' tensors at 0 K by a median 0.3%, about one in 100 by over 10%, and the worst by 56%. Our own sum over the triangles stands in for the orbits where the usual sheets failed, where ρλ differs over tenfold between directions, or where the tensors at 0 and 295 K lie very far apart. In PBEsol, VASP with BoltzTraP2 repeated 131 cells of up to 8 atoms within a median 2.5% for equal paths and 5% for equal times, though a tenth were over about 20% off, and the worst 73%. The finer settings moved the mean transverse magnetoresistance at 100 T nm by a median 0.3% of itself and up to 20%, where it's over 0.001%. HSE06's k-mesh is twice as coarse as the others', and neither it nor the phonons' meshes were tested.", "lab_check": "Our Hall coefficients missed their lab check, which was fixed beforehand for equal paths. In 15 nonmagnetic compounds at room temperature, two of them silicides and none an aluminide, the main method's differed from the measured ones by a median 59%, with one sign wrong, and 5 of 14 elements' signs were wrong too. For equal times the compounds' differed by 57%, with no sign wrong. With the phonons' own scattering they differed by 39%, with no sign wrong, in the 14 that gave a value. Most of the measurements are of films or were read off figures, and three doubtful ones were left out. Other studies of three of our worst misses, which we looked for only afterwards, differ from those used by up to tenfold and lie nearer to ours, so these figures may overstate our errors up to twofold.", "doubts": ["Some of these results are doubtful; see the notes after them."], "with_the_phonons'_scattering": "Its phonons weren't calculated, so its stability is unchecked too.", "Hall_coefficient_at_295_K_for_assumed_scattering_1e-10_m3_C": {"r²SCAN": {"equal_mean_free_paths": {"field along a": -0.127, "field along b": 0.187, "field along c": -5.47, "mean": -1.8}, "equal_relaxation_times": {"field along a": 1.95, "field along b": -0.928, "field along c": -1.38, "mean": -0.117}}, "PBEsol": {"equal_mean_free_paths": {"field along a": 0.191, "field along b": -0.824, "field along c": -4.09, "mean": -1.57}, "equal_relaxation_times": {"field along a": 2.02, "field along b": -2.4, "field along c": -0.707, "mean": -0.364}}, "LAK": {"equal_mean_free_paths": {"field along a": -0.138, "field along b": 2.04, "field along c": -5.97, "mean": -1.36}, "equal_relaxation_times": {"field along a": 2.06, "field along b": 0.51, "field along c": -2.27, "mean": 0.1}}, "HSE06": {"equal_mean_free_paths": {"field along a": -0.087, "field along b": 0.605, "field along c": -5.92, "mean": -1.8}, "equal_relaxation_times": {"field along a": 2.09, "field along b": -0.12, "field along c": -2.02, "mean": -0.016}}, "r²SCAN with spin–orbit coupling": {"equal_mean_free_paths": {"field along a": -0.253, "field along b": 0.449, "field along c": -5.46, "mean": -1.75}, "equal_relaxation_times": {"field along a": 2.02, "field along b": -0.689, "field along c": -1.27, "mean": 0.02}}}, "its_mean_for_equal_paths": {"sign": "All 5 methods with a value have it negative, though they share that assumption.", "range_across_methods_1e-10_m3_C": 0.44, "as_percent_of_their_mean_size": 27.0, "equal_times_give_the_opposite_sign_in": ["LAK"]}, "from_that_mean": {"r²SCAN": {"sign": "as of electrons", "Hall_density_1e22_per_cm3": 3.46, "Hall_density_per_atom": 0.697, "Hall_mobility_for_each_nm_of_path_cm2_V_s": 0.846}, "PBEsol": {"sign": "as of electrons", "Hall_density_1e22_per_cm3": 3.97, "Hall_density_per_atom": 0.798, "Hall_mobility_for_each_nm_of_path_cm2_V_s": 0.773}, "HSE06": {"sign": "as of electrons", "Hall_density_1e22_per_cm3": 3.47, "Hall_density_per_atom": 0.698, "Hall_mobility_for_each_nm_of_path_cm2_V_s": 0.807}, "r²SCAN with spin–orbit coupling": {"sign": "as of electrons", "Hall_density_1e22_per_cm3": 3.56, "Hall_density_per_atom": 0.716, "Hall_mobility_for_each_nm_of_path_cm2_V_s": 0.81}}, "by_band_in_r²SCAN_for_equal_paths": {"about": "The bands near the Fermi level, upwards in energy, but for those with next to no part. Two that a screw axis sticks together on a face of the zone count as one.", "bands": [{"percent_of_the_conductivity": 6.8, "part_of_the_mean_Hall_coefficient_1e-10_m3_C": 1.94}, {"percent_of_the_conductivity": 86.8, "part_of_the_mean_Hall_coefficient_1e-10_m3_C": -1.79}, {"percent_of_the_conductivity": 6.5, "part_of_the_mean_Hall_coefficient_1e-10_m3_C": -1.95}]}, "magnetoresistance": {"about": "The rise of the resistivity in a field, in % and to no finer than 0.001, for equal paths. It depends only on the field times the path. A mean is over fields and currents along x, y and z. These values have no lab check.", "transverse_mean": {"r²SCAN": {"100 T nm": 2.8, "1000 T nm": 52.0}, "PBEsol": {"100 T nm": 2.8, "1000 T nm": 55.0}, "LAK": {"100 T nm": 2.6, "1000 T nm": 50.0}, "HSE06": {"100 T nm": 2.7, "1000 T nm": 50.0}, "r²SCAN with spin–orbit coupling": {"100 T nm": 3.0, "1000 T nm": 56.0}}, "longitudinal_mean": {"r²SCAN": {"100 T nm": 1.5, "1000 T nm": 24.0}, "PBEsol": {"100 T nm": 1.6, "1000 T nm": 25.0}, "LAK": {"100 T nm": 1.4, "1000 T nm": 23.0}, "HSE06": {"100 T nm": 1.4, "1000 T nm": 22.0}, "r²SCAN with spin–orbit coupling": {"100 T nm": 1.3, "1000 T nm": 23.0}}, "in_r²SCAN_at_100_T_nm": {"field along x": {"current along x": 1.9, "current along y": 2.1, "current along z": 3.7}, "field along y": {"current along x": 3.1, "current along y": 0.85, "current along z": 2.5}, "field along z": {"current along x": 2.5, "current along y": 2.6, "current along z": 1.7}}}, "Fermi_surface": {"r²SCAN": {"rho_lambda_1e-16_ohm_m2": {"along a": 20.0, "along b": 27.1, "along c": 18.6, "mean": 21.3}, "mean_speed_1e5_m_s": 7.25, "ballistic_conductance_1e15_S_m2": {"(001)": 0.375, "(100)": 0.36, "(010)": 0.29, "(110)": 0.352, "(101)": 0.369, "(011)": 0.365, "(111)": 0.369}}, "PBEsol": {"rho_lambda_1e-16_ohm_m2": {"along a": 19.0, "along b": 25.6, "along c": 18.0, "mean": 20.4}, "mean_speed_1e5_m_s": 6.83, "ballistic_conductance_1e15_S_m2": {"(001)": 0.388, "(100)": 0.379, "(010)": 0.306, "(110)": 0.37, "(101)": 0.386, "(011)": 0.379, "(111)": 0.386}}, "LAK": {"rho_lambda_1e-16_ohm_m2": {"along a": 21.5, "along b": 27.8, "along c": 19.2, "mean": 22.3}, "mean_speed_1e5_m_s": 7.35, "ballistic_conductance_1e15_S_m2": {"(001)": 0.363, "(100)": 0.338, "(010)": 0.281, "(110)": 0.333, "(101)": 0.351, "(011)": 0.352, "(111)": 0.353}}, "HSE06": {"rho_lambda_1e-16_ohm_m2": {"along a": 21.7, "along b": 28.1, "along c": 18.9, "mean": 22.3}, "mean_speed_1e5_m_s": 8.09, "ballistic_conductance_1e15_S_m2": {"(001)": 0.367, "(100)": 0.337, "(010)": 0.278, "(110)": 0.332, "(101)": 0.351, "(011)": 0.355, "(111)": 0.353}}, "r²SCAN with spin–orbit coupling": {"rho_lambda_1e-16_ohm_m2": {"along a": 20.3, "along b": 27.0, "along c": 19.2, "mean": 21.7}, "mean_speed_1e5_m_s": 7.15, "ballistic_conductance_1e15_S_m2": {"(001)": 0.364, "(100)": 0.354, "(010)": 0.288, "(110)": 0.347, "(101)": 0.362, "(011)": 0.357, "(111)": 0.363}}}, "at_0_K": {"Hall_coefficient_1e-10_m3_C": {"r²SCAN": {"equal_mean_free_paths": {"field along a": 0.474, "field along b": 0.0, "field along c": -5.03, "mean": -1.52}, "equal_relaxation_times": {"field along a": 2.04, "field along b": -1.03, "field along c": -1.38, "mean": -0.122}}}, "largest_change_of_a_component_with_finer_meshes_and_sheets_in_r²SCAN": {"equal_mean_free_paths": {"1e-10_m3_C": 0.006, "percent_of_the_largest_component": 0.1}, "equal_relaxation_times": {"1e-10_m3_C": 0.014, "percent_of_the_largest_component": 0.7}}}, "copper_calculated_likewise": {"Hall_coefficient_at_295_K_1e-10_m3_C": {"with_the_phonons'_scattering": {"r²SCAN": -0.399, "PBEsol": -0.389, "RPBE": -0.477}, "equal_mean_free_paths": {"r²SCAN": -0.357, "PBEsol": -0.358, "LAK": -0.35, "HSE06": -0.375}, "equal_relaxation_times": {"r²SCAN": -0.452, "PBEsol": -0.453, "LAK": -0.444, "HSE06": -0.472}}, "transverse_magnetoresistance_at_100_T_nm_percent": {"r²SCAN": 0.027, "PBEsol": 0.027, "LAK": 0.027, "HSE06": 0.028}}, "structure_in_r²SCAN": {"conventional_cell": {"lengths_A": [6.4314, 10.4502, 5.9886], "angles_deg": [90.0, 90.0, 90.0]}, "primitive_vectors_A": [[3.2157, -5.2251, 0.0], [3.2157, 5.2251, 0.0], [0.0, 0.0, 5.9886]], "fractional_sites": [["Sr", 0.7651, 0.2349, 0.25], ["Sr", 0.2349, 0.7651, 0.75], ["Pd", 0.0989, 0.9011, 0.25], ["Pd", 0.9011, 0.0989, 0.75], ["Ga", 0.3401, 0.6599, 0.25], ["Ga", 0.6599, 0.3401, 0.75], ["Ga", 0.2804, 0.2804, 0.0], ["Ga", 0.7196, 0.7196, 0.5], ["Ga", 0.7196, 0.7196, 0.0], ["Ga", 0.2804, 0.2804, 0.5]]}, "notes_on_the_results": {"doubts": ["In HSE06 the program warned of a possible lower state, with a gap or unpaired spins, though true metals can get that warning too. None was searched for.", "For a field along at least one axis, the Hall coefficient's sign depends on the scattering."]}, "run_times": ["r²SCAN relaxation of the crystal, with a search for lower electronic states, in our DFT code (10 atoms): 369 s on 32 vCPUs (Intel Xeon).", "r²SCAN Fermi sheets at 295 K, with their orbits in a magnetic field, in our DFT code, in which at least one calculation stopped for want of memory: 89 s on 16 vCPUs (Intel Xeon).", "r²SCAN Fermi sheets at 295 K, with their orbits in a magnetic field, in our DFT code (10 atoms): 29 s on 16 vCPUs (AMD EPYC).", "r²SCAN Fermi sheets at 0 K, with their orbits in a magnetic field, in our DFT code, 2 runs (10 atoms): 31 to 151 s each on 16 vCPUs (AMD EPYC, Intel Xeon).", "PBEsol Fermi sheets at 295 K, with their orbits in a magnetic field, in our DFT code, in which at least one calculation stopped for want of memory: 47 s on 16 vCPUs (AMD EPYC).", "PBEsol Fermi sheets at 295 K, with their orbits in a magnetic field, in our DFT code (10 atoms): 35 s on 16 vCPUs (AMD EPYC).", "LAK Fermi sheets at 295 K, with their orbits in a magnetic field, in our DFT code, in which at least one calculation stopped for want of memory: 56 s on 16 vCPUs (AMD EPYC).", "LAK Fermi sheets at 295 K, with their orbits in a magnetic field, in our DFT code (10 atoms): 49 s on 16 vCPUs (Intel Xeon).", "HSE06 Fermi sheets at 295 K, with their orbits in a magnetic field, in our DFT code, in which at least one calculation stopped for want of memory: 101 s on 16 vCPUs (AMD EPYC).", "HSE06 Fermi sheets at 295 K, with their orbits in a magnetic field, in our DFT code (10 atoms): 109 s on 16 vCPUs (Intel Xeon).", "r²SCAN with spin–orbit coupling Fermi sheets at 295 K, with their orbits in a magnetic field, in our DFT code, in which at least one calculation stopped for want of memory: 358 s on 16 vCPUs (Intel Xeon).", "r²SCAN with spin–orbit coupling Fermi sheets at 295 K, with their orbits in a magnetic field, in our DFT code (10 atoms): 77 s on 16 vCPUs (AMD EPYC).", "r²SCAN Fermi sheets at 295 K, for the sum over their triangles, in our DFT code (10 atoms): 25 s on 16 vCPUs (AMD EPYC).", "PBEsol Fermi sheets at 295 K, for the sum over their triangles, in our DFT code (10 atoms): 26 s on 16 vCPUs (AMD EPYC).", "LAK Fermi sheets at 295 K, for the sum over their triangles, in our DFT code (10 atoms): 29 s on 16 vCPUs (AMD EPYC).", "HSE06 Fermi sheets at 295 K, for the sum over their triangles, in our DFT code (10 atoms): 62 s on 16 vCPUs (AMD EPYC).", "r²SCAN with spin–orbit coupling Fermi sheets at 295 K, for the sum over their triangles, in our DFT code (10 atoms): 93 s on 16 vCPUs (AMD EPYC)."]}